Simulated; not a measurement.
{"formula": "Na2CuV2O4F6·2H2O", "space_group": "P2_1/c", "property": "band gap and magnetic moments under pressure", "method": {"name": "r²SCAN, from cells of slightly less and more volume with the shape and atoms relaxed, at 0 K", "program": "dft", "known_error": "In our tests of r²SCAN on nine mostly stiff crystals without moments, the gap's dE/d ln V was on average 1.0 eV from the measured one and its dE/dP 7 meV per GPa, though a soft crystal's error per GPa can be many times that, and those tests say nothing of a magnet's slopes."}, "notes": ["The remaining notes are on the crystal's structure and ground state.", "r²SCAN can choose the wrong magnetic order, or give one to a crystal that really has none."], "caution": "Some of these results are doubtful; see the notes after them.", "values": {"gap_slope_with_pressure_meV_per_GPa": -10.8, "gap_slope_with_log_volume_eV": 0.51, "least_direct_gap_slope_with_log_volume_eV": 0.39, "log_moment_slope_with_log_volume": -0.11, "hydrostatic_bulk_modulus_GPa": 46.8}, "structure": {"cell": {"a": 8.105, "b": 5.248, "c": 10.224, "beta": 88.71}, "sites": [["Na", "4e", 0.4498, 0.0427, 0.836], ["Cu", "2a", 0, 0, 0], ["V", "4e", 0.2881, 0.5478, 0.995], ["O", "4e", 0.0413, 0.5845, 0.6909], ["O", "4e", 0.1379, 0.1355, 0.5362], ["O", "4e", 0.2021, 0.6729, 0.4516], ["H", "4e", -0.0143, 0.567, 0.2575], ["H", "4e", 0.1594, 0.6116, 0.7026], ["F", "4e", 0.3285, 0.0739, 0.3259], ["F", "4e", 0.3351, 0.6617, 0.1654], ["F", "4e", 0.4676, 0.2181, 0.5385]], "relaxed_in": "r²SCAN", "starting_structure": "a calculated one from the Materials Project"}, "ground_state": {"method": "r²SCAN", "program": "dft", "energy_above_hull_meV_per_atom": 0, "band_gap_eV": 1.29, "magnetic_order": "ferromagnetic", "kind_of_order_is_decided_in_this_method": false}, "notes_on_the_results": {"notes": ["With 2% less and more volume (steps of 0.02 in ln V), and the shape and atoms relaxed, in the same magnetic order, the pressure changes by +1.00 and −0.88 GPa, which is a bulk modulus of 46.8 GPa. Each 1% of volume changes a by 0.21%, b by 0.25% and c by 0.54%, and the angles too.", "The r²SCAN gap changes by −8 meV when squeezed and by +12 meV when stretched, so dE/d ln V is 0.51 eV and dE/dP is −10.8 meV per GPa.", "The least direct gap changes by −6 meV when squeezed and by +9 meV when stretched, so its dE/d ln V is 0.39 eV and its dE/dP is −8.4 meV per GPa.", "The integral of the spin density's size, which is 0.05 μB per atom, changes by +0.24% when squeezed and by −0.18% when stretched, so d ln m/d ln V is −0.11. The net moment doesn't change.", "A slope of under 1 eV in the volume is within the method's error, so even its sign is unsure.", "The remaining notes are on the crystal's structure and ground state.", "The magnetic order is undecided, since the lowest states are too close to rank with confidence.", "Without a U, the gap in r²SCAN of a compound with moments on an open d shell can be several times too narrow."]}, "run_times": {"this_property": ["r²SCAN relaxation in a fixed cell, 9 runs (42 atoms, 96 k-points, spin-polarised): from 48 s (2 steps) to 2.3 min (8 steps) on 16 vCPUs (AMD EPYC), summing to 16 min.", "r²SCAN single point with band energies, 3 runs (42 atoms, 96 k-points, bands at 34 k-points, spin-polarised): 45 to 48 s each on 16 vCPUs (AMD EPYC), summing to 2.3 min.", "Together these used 4.8 vCPU-hours."]}}